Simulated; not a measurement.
{"fragment": "Rh(CH2CHCH2)(CH2CHCH)", "formula": "RhC6H9", "covered_by": "Al*, 12 in the cell, or 11.9 a nm²", "face": "RhAl(110)", "about": "Part of a network of reactions for the thermal atomic layer deposition of RhAl on itself. The slab was cut from the crystal at rev-vdW-DF2's lattice (a = 2.990 Å), and is 6.4 Å thick, with its lowest 50% of atoms held and Al and Rh outermost. In rev-vdW-DF2 it had the lowest surface energy of 8 endings of 5 low-index faces that aren't polar, each in its smallest cell, at chemical potentials midway between those of the film's equilibria with its two neighbouring solids. In rev-vdW-DF2's tests of this slab with Cl, CO and an adatom, a finer k-mesh than the energies' moved an energy of adsorption by up to 0.04 eV (2.3%), a wider cell (where the site was the same) by 0.009 eV (0.5%), and more held layers by 0.06 eV (3.7%), where the percentages are of those energies' mean size.", "method": "Plane-wave PAW DFT in our DFT code. rev-vdW-DF2 made the structures and vibrations, from starts that learned potentials proposed, and r²SCAN+rVV10, optB88-vdW and RPBE are single points on those structures. optB88-vdW is close kin to rev-vdW-DF2, so their agreement shows little. RPBE has no dispersion, so it binds large fragments too weakly, to the slab and to each other. A star marks what is adsorbed. Energies are electronic, with no zero-point energy unless they say so. PET-MAD ran with D3 dispersion. The slab is Al32Rh32, with its lowest 32 atoms held, in a cell of 1.01 nm² by 25 Å, with a dipole correction. Its k-mesh is 2×2 shifted for structures and 3×3 for energies, which are extrapolated from a Gaussian smearing of 0.2 eV. Each energy had a search for lower electronic states. rev-vdW-DF2's also tested for a magnet, and the other methods have spin only where it found one. In a bond or a structure the slab's atoms are marked (s) and the layer's (l), and z is from the slab's highest atom under the layer alone. Atoms count as bonded within 1.22 times the sum of their covalent radii plus 0.1 Å, and hollows of different stacking aren't told apart. Wavenumbers are with the slab held still, so by the reduced mass the stretch of a bond to one of its atoms is too low, by up to about half where that atom is much the lighter. The layer is held still too, so the stretch of a heavy atom's bond to one of its light atoms can be several times too low. The layer serves as the surface. Its atoms stay near their places in the lowest arrangement found in which all touch the slab, and none of the slab's moves by over about 1.8 Å. Each energy is taken against that layer alone. Whatever the equation names is added to the whole layer. Whether such a layer would form, or last at a process's temperature, isn't tested here.", "the_layer_alone_in_rev-vdW-DF2": {"copies_by_their_bonds": {"Al to 2 Al and 2 Rh": 8, "Al to 2 Al": 4}, "contacts_of_bonding_length_between_copies": {"Al–Al": 20}}, "known_errors": ["Against 9 binding energies of H, O and small molecules on Ru, Rh and Ir, derived from measurements, the mean absolute error was 0.33 eV (29% of the mean size) in rev-vdW-DF2, 0.49 (43%) in r²SCAN+rVV10, 0.33 (29%) in optB88-vdW and 0.29 (25%) in RPBE. In rev-vdW-DF2, all of them were too strong. RPBE's error is mostly that of NH₃ and two alkanes, which it binds too weakly or not at all. In rev-vdW-DF2, 7 differences between them of over 0.2 eV (0.61 on average) were 25% off, and 100% had the right sign. So rev-vdW-DF2 missed our pass mark (0.2 eV and 25%, with differences under 50% off and 85% right in sign). Trends between faces are barely tested. No measured case had a halogen, a precursor or a large ligand, or was on Mo or a compound.", "In all 26 whole reactions that were checked against tabulated enthalpies (of metal halides, carbonyls and RuO₄), all four methods put the way from the gaseous precursor to the film too far uphill, by a mean 1.6 to 1.9 eV a molecule (47% to 57% of the mean size). Their spread doesn't show this error, and how it's shared among the steps is unknown.", "That check is of clean faces. Among spectators only two values were checked, water's binding among O on Ru and CO's barrier to burning among O on Rh (with 0.44 of a layer, against the measured 0.5), and the mean absolute error was 0.18 eV (20% of the mean size) in rev-vdW-DF2, 0.33 (37%) in r²SCAN+rVV10, 0.18 (21%) in optB88-vdW and 0.27 (30%) in RPBE. These are too few for a pass.", "A lower arrangement may exist. A fragment that is no step's reactant has seldom had such a start.", "Of 161 random states and tops on covered faces, a search twice as long from another seed found one lower by over 0.1 eV for 29 (18%), by 1.12 eV at most, and only a higher one for 25. It found one for 1 of the 2 that had none.", "In 14 random cases with no spin in the narrower cells, VASP's r²SCAN+rVV10 gave the saddles' heights over their two ends within 0.008 eV of this program's on average (1.0% of their mean size), and 0.04 eV at worst."], "search": "The learned potential PET-MAD relaxed 112 starts, and then 96 changes to the lowest. Another learned potential relaxed the lowest again, with more starts. DFT relaxed 5 of the proposed structures.", "reaction": "Rh(solid) + 6 CH4(g) → Rh(CH2CHCH2)(CH2CHCH)* + 7.5 H2(g)", "its_energy_eV": {"covered": {"rev-vdW-DF2": 4.76, "r²SCAN+rVV10": 5.23, "optB88-vdW": 4.65, "RPBE": 6.55, "range": "1.90 eV, 36% of their mean size (0.58 eV without RPBE)", "signs": "agree"}, "clean": {"rev-vdW-DF2": 5.04, "r²SCAN+rVV10": 5.5, "optB88-vdW": 5.04, "RPBE": 6.93}}, "rise_from_the_clean_face_eV": {"rev-vdW-DF2": -0.28, "r²SCAN+rVV10": -0.27, "optB88-vdW": -0.39, "RPBE": -0.38, "range": "0.12 eV, 36% of their mean size (0.12 eV without RPBE)", "signs": "agree"}, "in_rev-vdW-DF2": {"bonded": "Rh to 6 Al; C to 1 Al (×3); C to 2 Al", "bonded_on_the_clean_face": "Rh to 2 Al and 2 Rh; C to 1 Rh (×3)", "bonds_to_the_slab_Å": {"Rh1–Al(l)": [2.42, 2.63, 2.64, 2.68, 3.1], "Rh1–Al(s)": [3.06], "C5–Al(l)": [2.45], "C7–Al(l)": [2.17], "C10–Al(l)": [2.04, 2.25], "C14–Al(l)": [2.0]}, "own_bonds_Å": {"Rh1–C2": 2.27, "C2–C5": 1.44, "C5–C7": 1.4, "Rh1–C10": 2.31, "Rh1–C12": 2.23, "C10–C12": 1.44, "C12–C14": 1.5}, "bader_charge_e": "not given, as its basins were doubtful", "work_function_eV": {"the_layer_alone": 4.58, "with_it": 3.87}, "structure_Å": "Rh1 0.00 0.00 2.84; C2 -0.52 1.16 4.73; H3 -1.17 0.41 5.19; H4 -1.03 2.12 4.62; C5 0.82 1.25 5.24; H6 1.30 0.32 5.56; C7 1.60 2.42 5.24; H8 1.11 3.39 5.23; H9 2.60 2.39 5.67; C10 -1.43 -1.64 3.60; H11 -2.20 -1.22 4.29; C12 -0.16 -1.72 4.26; H13 -0.11 -1.29 5.28; C14 0.82 -2.82 4.00; H15 0.45 -3.78 4.42; H16 1.80 -2.61 4.47; Al(s) 0.83 0.76 0.00; Al(l) -0.87 2.06 1.91; Al(l) 1.03 -2.81 2.02; Al(l) 2.50 -0.31 2.05; Al(l) -2.48 -0.38 2.06; Al(l) 1.71 2.05 3.10; Al(l) -2.07 -3.23 2.50"}, "run_times": ["a search for a fragment's layers with the learned potential PET-MAD (84 atoms): 952 s on 16 vCPUs (AMD EPYC).", "anneals by molecular dynamics, and relaxations with a learned potential, and not DFT (76 atoms): 121 s on one shared H100.", "relaxations with a learned potential, and not DFT, 2 runs (76 to 92 atoms): 1 to 39 s each on one shared H100.", "rev-vdW-DF2 relaxation of a slab in our DFT code, 10 runs (76 to 92 atoms): 30 to 311 s each on 16 vCPUs (AMD EPYC, Intel Xeon).", "rev-vdW-DF2 single point on a slab in our DFT code, with a search for lower electronic states, 5 runs (76 to 92 atoms): 47 to 681 s each on 16 vCPUs (AMD EPYC, Intel Xeon).", "a search for a fragment's poses with the learned potential PET-MAD (92 atoms): 1,152 s on 16 vCPUs (AMD EPYC).", "r²SCAN+rVV10 single point on a slab in our DFT code, with a search for lower electronic states, 2 runs (76 to 92 atoms): 81 to 311 s each on 16 vCPUs (AMD EPYC, Intel Xeon).", "optB88-vdW single point on a slab in our DFT code, with a search for lower electronic states, 2 runs (76 to 92 atoms): 31 to 60 s each on 16 vCPUs (AMD EPYC).", "RPBE single point on a slab in our DFT code, with a search for lower electronic states, 2 runs (76 to 92 atoms): 22 to 32 s each on 16 vCPUs (AMD EPYC).", "rev-vdW-DF2 force constants of an adsorbate by finite differences in our DFT code, 3 runs (92 atoms): 342 to 1,279 s each on 16 vCPUs (AMD EPYC, Intel Xeon)."]}